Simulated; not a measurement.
{"formula": "SrAlSi", "space_group": "I4_1md", "property": "Bader charges", "method": {"name": "r²SCAN, with Bader's analysis of the density", "program": "our DFT code", "known_error": "In our tests on over 100 crystals, our DFT code's and VASP's mean charges of an element differed by 0.01 e in the median, and by about 0.3 e at most, in perchlorates, where our DFT code's match a calculation with all the electrons."}, "notes": ["A Bader charge is not an oxidation state: in a salt it's usually smaller, and in an alloy it also counts how the atoms share the space.", "Our own script averages the atoms' charges, and gives any maximum of the density on a bond between two like atoms of a non-metal or metalloid to those atoms.", "Electrons between the atoms, as in an electride, count as an atom's unless the density has a maximum there."], "values": {"mean_charges_e": {"Sr": 1.32, "Al": 1.0, "Si": -2.32}, "mean_basin_volumes_Å3": {"Sr": 19.5, "Al": 16.4, "Si": 37.3}}, "structure": {"cell": {"a": 4.432, "c": 14.883}, "sites": [["Sr", "4a", 0, 0, 0], ["Al", "4a", 0, 0, 0.4181], ["Si", "4a", 0, 0, 0.584]], "relaxed_in": "r²SCAN", "starting_structure": "a calculated one from the Alexandria database"}, "ground_state": {"method": "r²SCAN", "program": "our DFT code", "energy_above_hull_meV_per_atom": 44, "magnetic_order": "none"}, "notes_on_the_results": {"notes": ["The remaining notes are on the crystal's structure and ground state.", "The crystal lies 44 meV per atom above another structure of this formula, one from the Materials Project in space group P-6m2."]}, "run_times": {"this_property": ["Our DFT code, r²SCAN single point with Bader charges (6 atoms, 800 k-points): 26 s on 4 vCPUs (Intel Xeon)."]}}